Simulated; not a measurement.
{"formula": "CaAu6Ga3", "space_group": "P1", "property": "plasma frequency and Fermi velocity", "method": {"name": "r²SCAN", "program": "The DFT code and BoltzTraP2 26.3.1", "known_error": "In our tests on 28 metals, its plasma frequencies missed the measured ones by 13% in the median and were mostly too high, most of all in the magnets Fe and FeSn, at 1.7 and 2.6 times the measured."}, "notes": ["BoltzTraP2 interpolated the bands from 4160 irreducible k-points. The sums over the Fermi surface are at 300 K, without spin–orbit coupling. The plasma frequency is Drude's, unscreened. All electrons are taken to have one mean free path λ, which isn't calculated. Correlations that make electrons heavier are left out."], "values": {"plasma_frequency_eV": 4.39, "rms_fermi_velocity_1e5_m_per_s": 7.11, "resistivity_times_mean_free_path_1e-16_ohm_m2": 19.3, "lowest_plasma_frequency_eV": 3.79, "highest_plasma_frequency_eV": 4.88, "resistivity_times_mean_free_path_along_best_axis_1e-16_ohm_m2": 16.3, "resistivity_times_mean_free_path_along_worst_axis_1e-16_ohm_m2": 24.2}, "structure": {"cell": {"a": 6.197, "b": 6.334, "c": 6.53, "alpha": 93.48, "beta": 109.19, "gamma": 119.64}, "sites": [["Ca", "1a", 0, 0, 0], ["Au", "1a", 0.0272, 0.5135, 0.9948], ["Au", "1a", 0.0491, 0.9659, 0.5038], ["Au", "1a", 0.318, 0.4739, 0.4124], ["Au", "1a", 0.4298, 0.963, 0.8939], ["Au", "1a", 0.6548, 0.4524, 0.1935], ["Au", "1a", 0.6795, 0.1063, 0.5802], ["Ga", "1a", 0.0397, 0.552, 0.5829], ["Ga", "1a", 0.5181, 0.3733, 0.7626], ["Ga", "1a", 0.5598, 0.8076, 0.2232]], "relaxed_in": "r²SCAN", "starting_structure": "a calculated one from the Alexandria database"}, "ground_state": {"method": "r²SCAN", "program": "dft", "energy_above_hull_meV_per_atom": 83, "magnetic_order": "none"}, "notes_on_the_results": {"notes": ["The plasma frequency is 4.88 eV at 15° from [011], 4.44 at 20° from [01−1] and 3.79 at 16° from the normal to the bc plane, with a root mean square of 4.39. On their own k-mesh, these sums have 0.29 states per eV and atom at the Fermi level.", "The resistivity times λ is 16.3 × 10⁻¹⁶ Ω m² at 18° from [011], 18.9 at 23° from [01−1] and 24.2 at 15° from the normal to the bc plane, with a harmonic mean of 19.3."]}, "run_times": {"this_property": ["r²SCAN single point with band energies, 11 runs (10 atoms, 252 k-points): from 30 s (bands at 320 k-points) to 97 s (bands at 1,040 k-points) on 16 vCPUs, summing to 11 min.", "BoltzTraP2, band interpolation and Boltzmann transport, 3 runs (10 atoms, 6 bands): from 8 s (218 irreducible k-points) to 17 s (1,463 irreducible k-points) on 4 vCPUs (AMD EPYC), summing to 34 s.", "BoltzTraP2, band interpolation and Boltzmann transport (10 atoms, 6 bands, 4,160 irreducible k-points): 41 s on 32 vCPUs (Intel Xeon).", "Together these used 3.3 vCPU-hours."]}}